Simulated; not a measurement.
{"formula": "C", "space_group": "Fd-3m", "property": "a dopant's or impurity's charge states, levels and formation energy", "of": {"defect": "Hf on C's site"}, "series": ["Guests on C's site in C (Fd-3m)", "Hf on C's site in different crystals"], "results": {"r²SCAN": {"method": {"name": "r²SCAN supercell at one k-point, searched from several starting structures in PBEsol, corrected for its size, and set against HSE06's band edges, with the energies of the states that are stable or nearly so from a larger supercell of 280 atoms", "program": "VASP 6.6.1 for the supercells and the alignment of the band edges, and our DFT code for the host's permittivities, gap in HSE06 and competing phases, with our own scripts for the search, the relaxations and the size correction", "known_error": "As it's run here, against 33 measured levels of 4d and 5d metals on a site (21 in Si or Ge), this method was 0.18 eV off on average, or 14% of the gap (35% at worst), and mostly too high, where guessing mid-gap is 26% off. Any that it didn't find in the gap (5) count as at its edge. That passed our mark. The tests of the method as it's run here weren't blind: the calculation, and our rules for which values count, were refined after results on those cases had been seen, though nothing was fitted to them. Formation energies were checked only for 8 interstitial 3d metals in Si, and were 0.43 eV (16%) from measured ones on average, and mostly too low.", "formation_energies": "They are VASP's, all raised by 0.07 eV, which is our DFT code's difference from it on single points at a charge of 0, each with its own elements. That is because VASP's PAW files here are lighter."}, "values": {"host_band_gap_in_HSE06_eV": 5.3, "stable_charges": [1, 0, -1], "transition_levels": [{"charges": "+1/0", "above_valence_band_eV": 0.72, "below_conduction_band_eV": 4.57}, {"charges": "0/-1", "above_valence_band_eV": 4.93, "below_conduction_band_eV": 0.37}], "formation_energy_with_fermi_level_at_valence_band_top_eV": {"+2": 15.15, "+1": 14.82, "0": 15.55, "-1": 20.48, "-2": 26.7}, "formation_energy_with_fermi_level_in_mid_gap_eV": 15.55, "growth_for_these_energies": {"favours_the_defect": "most", "chemical_potentials_from_elements_at_0_K_eV": {"Hf": -2.28, "C": 0.12}, "in_equilibrium_with": ["solid HfC from the Materials Project"]}, "unpaired_electrons": {"+1": 1, "0": 0, "-1": 1}, "capture_of_a_carrier": {"charge_before": 1, "captures": "electron", "zero_phonon_line_eV": 4.57, "relaxation_energy_eV": 0.29, "mean_phonon_energy_meV": 93, "huang_rhys_factor": 3.1, "classical_barrier_to_nonradiative_capture_eV": 15.78, "emission_peak_if_radiative_eV": 4.28, "emission_width_at_300_K_eV": 0.4}}, "bader_charges": {"method": "Bader's partition of r²SCAN's density in our DFT code, on VASP's structures and spins, in units of e. They are usually much smaller than formal charges.", "by_the_cell's_charge": {"+1": {"guest": 1.88, "atom_that_it_replaces": 0.0, "nearest_neighbours": [{"element": "C", "count": 6, "mean_charge": -0.29, "in_the_perfect_crystal": 0.0}]}, "0": {"guest": 1.8, "atom_that_it_replaces": 0.0, "nearest_neighbours": [{"element": "C", "count": 7, "mean_charge": -0.26, "in_the_perfect_crystal": 0.0}]}, "−1": {"guest": 1.59, "atom_that_it_replaces": 0.0, "nearest_neighbours": [{"element": "C", "count": 4, "mean_charge": -0.36, "in_the_perfect_crystal": 0.0}]}}}, "second_code": {"method": "Our DFT code repeated the stable states in r²SCAN as single points on VASP's structures and spins, with its own PAW files and its own energies of the elements. It then searched each for a lower electronic state, with the spin free and the atoms held. The structures, the band edges, any change in a larger supercell and any hydrogen-like estimate are taken from the first calculation, so those aren't checked.", "levels_above_valence_band": {"(+1/0)": {"VASP_eV": 0.72, "dft_eV": 0.71, "difference_as_percent_of_the_gap": -0.2}, "(0/−1)": {"VASP_eV": 4.93, "dft_eV": 4.9, "difference_as_percent_of_the_gap": -0.6}}, "formation_energy_from_the_elements_in_mid_gap": {"VASP_eV": 13.08, "dft_eV": 13.15, "difference_as_percent": 0.6}, "search_by_charge": {"+1": "It found no state more than 0.05 eV lower.", "0": "It found no state more than 0.05 eV lower.", "−1": "It found no state more than 0.05 eV lower."}}, "g0w0": {"method": "Our DFT code ran G₀W₀ from r²SCAN, without spin–orbit coupling, on the host's own cell, with a k-mesh of 6×6×6, and on the defect's closed shells, with the supercell's 128 sites and one k-point. A closed shell's quasiparticle gives the level with the atoms held, and our own code corrects that for the cell's size, taking its charge as a point. VASP's energy of the relaxation that follows is added where an electron leaves, and subtracted where one arrives. A level that takes several electrons at once is the mean of its steps. These levels weren't converged in the cell's size or checked against measurements, and a d or f level can depend strongly on the functional from which G₀W₀ starts.", "host's_gap_eV": 5.78, "levels": {"(+1/0)": {"r²SCAN's_level_as_percent_of_HSE06's_gap": 14, "G₀W₀'s_level_above_its_valence_band_eV": 0.79, "as_percent_of_its_gap": 14, "steps": [{"from_charge": 0, "to_charge": 1, "G₀W₀'s_level_with_the_atoms_held_eV": 0.84, "r²SCAN's_relaxation_energy_in_the_first_supercell_eV": 0.24, "change_in_a_larger_supercell_eV": -0.28}]}, "(0/−1)": {"r²SCAN's_level_as_percent_of_HSE06's_gap": 93, "G₀W₀'s_level_above_its_valence_band_eV": 5.35, "as_percent_of_its_gap": 93, "steps": [{"from_charge": 0, "to_charge": -1, "G₀W₀'s_level_with_the_atoms_held_eV": 6.04, "r²SCAN's_relaxation_energy_in_the_first_supercell_eV": 0.34, "change_in_a_larger_supercell_eV": -0.35}]}}}}, "HSE06": {"method": {"name": "HSE06 supercell at one k-point, with the atoms relaxed from where r²SCAN left them after a search in PBEsol, and corrected for its size, with r²SCAN's changes of energy in a larger supercell of 280 atoms", "program": "Our DFT code, after the semilocal runs in VASP 6.6.1, with our own scripts for the search, the relaxations and the size correction", "known_error": "As it's run here, against 33 measured levels of 4d and 5d metals on a site (21 in Si or Ge), this method was 0.12 eV off on average, or 10% of the gap (32% at worst), and mostly too high, where guessing mid-gap is 26% off. Any that it didn't find in the gap (6) count as at its edge. That passed our mark. The tests of the method as it's run here weren't blind: the calculation, and our rules for which values count, were refined after results on those cases had been seen, though nothing was fitted to them."}, "values": {"host_band_gap_eV": 5.3, "stable_charges": [1, 0, -1], "transition_levels": [{"charges": "+1/0", "above_valence_band_eV": 0.5, "below_conduction_band_eV": 4.8}, {"charges": "0/-1", "above_valence_band_eV": 4.93, "below_conduction_band_eV": 0.37}], "capture_of_a_carrier": {"charge_before": 1, "captures": "electron", "zero_phonon_line_eV": 4.8, "relaxation_energy_eV": 0.36, "mean_phonon_energy_meV": 94, "huang_rhys_factor": 3.8, "classical_barrier_to_nonradiative_capture_eV": 13.66, "emission_peak_if_radiative_eV": 4.44, "emission_width_at_300_K_eV": 0.44}}}, "DD-RSH-CAM": {"method": {"name": "DD-RSH-CAM supercell at one k-point, with the atoms relaxed from where r²SCAN left them after a search in PBEsol, and corrected for its size, with r²SCAN's changes of energy in a larger supercell of 280 atoms", "program": "Our DFT code, after the semilocal runs in VASP 6.6.1, with our own scripts for the search, the relaxations and the size correction", "known_error": "As it's run here, against 31 measured levels of 4d and 5d metals on a site (21 in Si or Ge), this method was 0.17 eV off on average, or 13% of the gap (32% at worst), and mostly too high, where guessing mid-gap is 25% off. Any that it didn't find in the gap (6) count as at its edge. That passed our mark. It gave no value for 2 more. The tests of the method as it's run here weren't blind: the calculation, and our rules for which values count, were refined after results on those cases had been seen, though nothing was fitted to them."}, "values": {"host_band_gap_eV": 5.56, "stable_charges": [1, 0, -1], "transition_levels": [{"charges": "+1/0", "above_valence_band_eV": 0.7, "below_conduction_band_eV": 4.86}, {"charges": "0/-1", "above_valence_band_eV": 5.08, "below_conduction_band_eV": 0.48}], "capture_of_a_carrier": {"charge_before": 1, "captures": "electron", "zero_phonon_line_eV": 4.86, "relaxation_energy_eV": 0.38, "mean_phonon_energy_meV": 96, "huang_rhys_factor": 4.0, "classical_barrier_to_nonradiative_capture_eV": 13.12, "emission_peak_if_radiative_eV": 4.48, "emission_width_at_300_K_eV": 0.46}}}}, "agreement": "The functionals r²SCAN, HSE06 and DD-RSH-CAM agree that this defect can turn positive (a donor level) or negative (an acceptor level), and that it is stable at a charge of +1, 0 and −1. A level counts here however deep it is, and needn't dope the crystal. Of the levels that can be compared, (+1/0) differs most: r²SCAN, HSE06 and DD-RSH-CAM put it 14%, 9% and 13% of the way up their gaps, and differ by 5% of the gap. These results aren't independent: the hybrids start from r²SCAN's structures and spins, or from each other's, and try no other charge, and r²SCAN takes HSE06's band edges.", "formation_energy_from_the_elements_in_mid_gap": {"about": "The guest comes from its element at 0 K, and any atom that it replaces returns to its own, so no compound limits their chemical potentials. The Fermi level is in the middle of HSE06's gap, and each method has its own lowest charge there. The elements have r²SCAN's structures and magnetic orders in each method, but for weak moments and moves worth under 0.05 eV, and any change that r²SCAN found in a larger supercell is added in each. Unless it's noted otherwise, the r²SCAN and rev-vdW-DF2 values are VASP's, shifted by our DFT code's difference from it on single points in r²SCAN. The HSE06 value comes from the same code and supercells as its levels, with no dispersion forces. The rev-vdW-DF2 value comes from single points in VASP on r²SCAN's structures and spins, at each charge within 0.5 eV of the lowest in r²SCAN. HSE06's and rev-vdW-DF2's formation energies haven't been checked against measurements. HSE06's value rests on elemental Hf, and a hybrid is poorly suited to a metal with partly filled d bands.", "r²SCAN": {"program": "VASP, shifted towards our DFT code", "charge": 0, "energy_eV": 13.15}, "HSE06": {"program": "our DFT code", "charge": 0, "energy_eV": 13.36, "by_charge_with_fermi_level_at_valence_band_top_eV": {"+1": 12.86, "0": 13.36, "−1": 18.29}}, "rev-vdW-DF2": {"program": "VASP, shifted towards our DFT code", "charge": 0, "energy_eV": 13.2}, "agreement": {"on_the_sign": "they agree", "spread_eV": 0.21, "spread_as_percent_of_the_mean_size": 2}}, "explaining_quantities": {"about": "These are for the first supercell, and the charges that came out stable, except those whose energy is only an estimate. Each functional relaxes from the last one's structure, and stops once it's predicted to gain under 8 meV more (16 in r²SCAN, after its first step), so distances may be a few hundredths of an Å off its own minimum, or still the last one's. One k-point can split bonds that should be equal, by as much as 6% for a soft centre in a narrow gap, and so a splitting of that size doesn't show a real distortion. A guest's move off its site may be false too. Orbitals are Kohn–Sham ones at the supercell's one k-point, which misses the band edges, and count from that functional's own valence-band top with no correction for the cell's charge, so they aren't transition levels. The nearest atoms needn't all be bonded.", "host_band_edges_on_r²SCAN's_structure_with_the_mean_potentials_aligned": {"r²SCAN": {"valence_band_top_eV": 0.0, "conduction_band_bottom_eV": 4.33}, "HSE06": {"valence_band_top_eV": -0.6, "conduction_band_bottom_eV": 4.7}}, "host_static_permittivity_in_r²SCAN_principal_values": [5.8, 5.8, 5.8], "r²SCAN": {"moments_and_shares": "within VASP's atomic spheres", "nearest_atoms_of_the_replaced_atom_Å": {"C": [1.54, 1.54, 1.54, 1.54]}, "by_charge": {"+1": {"nearest_atoms_Å": {"C": [1.88, 1.88, 1.9, 2.06, 2.25, 2.26, 2.33]}, "guest_off_its_site_Å": 0.42, "largest_move_of_a_host_atom_Å": 0.49, "the_cell's_moment_μB": 1, "moment_on_the_guest_μB": 0.28, "highest_filled_orbital": {"eV": 0.13, "percent_on_the_guest": 25}, "lowest_empty_orbital": {"eV": 0.86, "percent_on_the_guest": 35}}, "0": {"nearest_atoms_Å": {"C": [1.87, 1.87, 1.87, 2.08, 2.24, 2.25, 2.25]}, "guest_off_its_site_Å": 0.45, "largest_move_of_a_host_atom_Å": 0.42, "the_cell's_moment_μB": 0, "highest_filled_orbital": {"eV": 0.66, "percent_on_the_guest": 35}, "lowest_empty_orbital": {"eV": 4.69, "percent_on_the_guest": 46}}, "-1": {"nearest_atoms_Å": {"C": [1.89, 1.9, 1.91, 1.92]}, "guest_off_its_site_Å": 0.07, "largest_move_of_a_host_atom_Å": 0.4, "the_cell's_moment_μB": 1, "moment_on_the_guest_μB": 0.46, "highest_filled_orbital": {"eV": 4.38, "percent_on_the_guest": 64}, "lowest_empty_orbital": {"eV": 4.76, "percent_on_the_guest": 58}}}}, "HSE06": {"moments_and_shares": "Hirshfeld's and Voronoi's, in our DFT code", "nearest_atoms_of_the_replaced_atom_Å": {"C": [1.54, 1.54, 1.54, 1.54]}, "by_charge": {"+1": {"nearest_atoms_Å": {"C": [1.88, 1.89, 1.9, 2.08, 2.24, 2.25, 2.32]}, "guest_off_its_site_Å": 0.43, "largest_move_of_a_host_atom_Å": 0.49, "the_cell's_moment_μB": 1, "moment_on_the_guest_μB": 0.19, "highest_filled_orbital": {"eV": 0.18, "percent_on_the_guest": 12}, "lowest_empty_orbital": {"eV": 1.6, "percent_on_the_guest": 17}}, "0": {"no_atom_moved_in_this_functional": true, "nearest_atoms_Å": {"C": [1.87, 1.87, 1.87, 2.08, 2.24, 2.25, 2.25]}, "guest_off_its_site_Å": 0.45, "largest_move_of_a_host_atom_Å": 0.42, "the_cell's_moment_μB": 0, "highest_filled_orbital": {"eV": 0.68, "percent_on_the_guest": 16}, "lowest_empty_orbital": {"eV": 5.62, "percent_on_the_guest": 22}}, "-1": {"nearest_atoms_Å": {"C": [1.9, 1.9, 1.92, 1.92]}, "guest_off_its_site_Å": 0.07, "largest_move_of_a_host_atom_Å": 0.4, "the_cell's_moment_μB": 1, "moment_on_the_guest_μB": 0.46, "highest_filled_orbital": {"eV": 4.64, "percent_on_the_guest": 40}, "lowest_empty_orbital": {"eV": 5.77, "percent_on_the_guest": 26}}}}, "DD-RSH-CAM": {"moments_and_shares": "Hirshfeld's and Voronoi's, in our DFT code", "nearest_atoms_of_the_replaced_atom_Å": {"C": [1.54, 1.54, 1.54, 1.54]}, "by_charge": {"+1": {"nearest_atoms_Å": {"C": [1.89, 1.89, 1.91, 2.09, 2.24, 2.25, 2.32]}, "guest_off_its_site_Å": 0.44, "largest_move_of_a_host_atom_Å": 0.5, "the_cell's_moment_μB": 1, "moment_on_the_guest_μB": 0.19, "highest_filled_orbital": {"eV": 0.17, "percent_on_the_guest": 12}, "lowest_empty_orbital": {"eV": 2.02, "percent_on_the_guest": 17}}, "0": {"nearest_atoms_Å": {"C": [1.87, 1.87, 1.88, 2.11, 2.23, 2.23, 2.24]}, "guest_off_its_site_Å": 0.47, "largest_move_of_a_host_atom_Å": 0.43, "the_cell's_moment_μB": 0, "highest_filled_orbital": {"eV": 0.67, "percent_on_the_guest": 16}, "lowest_empty_orbital": {"eV": 5.96, "percent_on_the_guest": 18}}, "-1": {"nearest_atoms_Å": {"C": [1.9, 1.91, 1.92, 1.93]}, "guest_off_its_site_Å": 0.07, "largest_move_of_a_host_atom_Å": 0.4, "the_cell's_moment_μB": 1, "moment_on_the_guest_μB": 0.44, "highest_filled_orbital": {"eV": 4.59, "percent_on_the_guest": 39}, "lowest_empty_orbital": {"eV": 6.05, "percent_on_the_guest": 25}}}}}, "structure": {"host": {"relaxed_in": "r²SCAN", "relaxed_by": "our DFT code", "origin_choice": 2, "cell": {"a": 3.56}, "sites": [["C", "8a", 0.125, 0.125, 0.125]], "starting_structure": "a measured one from the Crystallography Open Database"}, "defect_in_r²SCAN": {"supercell_vectors_Å": [[7.119, -7.119, 0.0], [7.119, 0.0, 7.119], [0.0, -7.119, 7.119]], "the_16_nearest_atoms_from_the_guest_by_charge_Å": {"+1": [["C", -0.77, -0.98, -1.41], ["C", -0.78, 1.41, 0.97], ["C", 1.47, -0.86, 0.84], ["C", 1.29, 1.14, -1.14], ["C", -1.51, 0.24, 1.66], ["C", -1.5, -1.66, -0.25], ["C", 0.38, -1.63, 1.62], ["C", -1.49, 2.03, -0.17], ["C", -1.49, 0.16, -2.04], ["C", -2.36, -0.69, 0.68], ["C", -0.55, -0.69, 2.5], ["C", 0.33, 2.04, 1.65], ["C", -0.55, -2.5, 0.68], ["C", 0.33, -1.66, -2.05], ["C", 2.17, 0.17, 1.63], ["C", 2.17, -1.64, -0.18]], "0": [["C", -0.83, 0.84, 1.45], ["C", -0.83, -1.45, -0.84], ["C", 1.46, 0.83, -0.83], ["C", 1.22, -1.2, 1.19], ["C", -1.57, 1.58, 0.32], ["C", -1.57, -0.32, -1.58], ["C", 0.33, 1.58, -1.58], ["C", -2.42, 0.62, -0.62], ["C", -0.6, 2.43, -0.62], ["C", -0.6, 0.62, -2.43], ["C", -1.57, -2.11, 0.24], ["C", -1.57, -0.24, 2.11], ["C", 0.25, 1.58, 2.11], ["C", 0.25, -2.11, -1.58], ["C", 2.12, 1.58, 0.23], ["C", 2.12, -0.24, -1.58]], "-1": [["C", -1.04, 1.12, 1.12], ["C", -1.05, -1.13, -1.11], ["C", 1.18, 1.07, -1.07], ["C", 1.17, -1.08, 1.07], ["C", -1.76, -0.04, -1.82], ["C", -1.76, 0.03, 1.83], ["C", -1.77, 1.83, 0.04], ["C", -1.77, -1.84, -0.03], ["C", 0.1, 1.81, -1.8], ["C", 0.1, -1.82, 1.81], ["C", 0.05, 1.82, 1.82], ["C", 0.05, -1.83, -1.81], ["C", 1.9, 0.02, -1.81], ["C", 1.9, -0.03, 1.82], ["C", 1.9, 1.81, -0.02], ["C", 1.9, -1.83, 0.03]]}}}, "notes": {"on all the methods": ["Charges from +2 to −2 were calculated, in a supercell of 128 atoms whose images lie 10.1 Å apart. There, at one mean-value k-point, away from Γ, VASP relaxed 71 defect structures with PBEsol, and then, with r²SCAN, the best at each charge that the defect held. A relaxation stops, often at its first step in the second functional, once it is predicted to gain under 4 meV more in the first or 8 meV in the second (16 after its first step), and that gain is counted. One that runs out of steps may have up to 50 meV left. The size correction (after Kumagai and Oba) uses a static permittivity of 5.8. Of the structures in PBEsol, 48 began from random distortions, at charges of +2, +1, 0 and −1. Where PBEsol left other forms near the best there, the lowest few were relaxed in r²SCAN too. Last, two in PBEsol began from the best structure of a nearby charge. That stage, with its finds carried to nearby charges, lowered the first supercell's own state by 0.11 eV at 0.", "At a charge of −1 the larger supercell changed the energy by far more than is usual, so the two cells may have relaxed to different structures, and the energies and levels there are less sure.", "Only the nearest neighbours are listed, so longer bonds may be left out.", "Every value leaves out spin–orbit coupling, which in r²SCAN hardly changes the host's gap. It is strong in the 5d shell of Hf, so any level or spin that involves that shell is less sure.", "The host was relaxed with its symmetry kept. On a coarser k-mesh that both codes took, VASP's gap with the supercell's PAW files differs from our DFT code's in HSE06 by −0.018 eV (−0.3%), and in DD-RSH-CAM by −0.009 eV (−0.2%).", "DD-RSH-CAM's share of exact exchange comes from the electronic permittivity in r²SCAN, and wasn't made self-consistent. Fitted to the screening in the random-phase approximation on r²SCAN's bands, its inverse range is 1.68 Å⁻¹.", "The search can still miss a lower structure. In 91 settled defects of a random sample, twelve further random starting structures at each charge that they held lowered the least energy at some Fermi level by over 0.1 eV in 11, in r²SCAN's first supercell. The median of those falls was 0.4 eV (17% of the gap), and the largest 1.9 eV. Counting unstable charges too, 27 of 424 states fell by over 0.1 eV. This record's values include no such further random structures.", "At a charge of 0, the stage with random starts replaced the search's earlier state, for a gain of under 0.5 eV. That earlier state didn't go on to any larger supercell or hybrid, where it could be the lower. ", "To scale any error here, 0.1 eV is 1.9% of this crystal's gap in HSE06. The tests and other runs of ours that the methods' notes cite mostly used earlier builds of the programs."], "on r²SCAN": ["Aligned by the mean electrostatic potential, HSE06's valence-band top lies 0.60 eV below r²SCAN's, and its conduction-band bottom 0.38 eV above r²SCAN's, whose gap is 4.33 eV with the supercell's settings. Unless it is said below, a deep level stays put while those edges move, so its depth changes by that edge's shift.", "With r²SCAN, VASP also relaxed the states that are stable or nearly so in a larger supercell, of 280 atoms whose images lie 12.8 Å apart, and corrected them likewise. That changed their energies by +0.28 eV at +2, −0.02 eV at +1, −0.31 eV at 0 and −0.66 eV at −1. The results include those changes, while the structures are the first cell's. Any other charge takes the change of the nearest one that was repeated. Counting from the valence-band top, the first cell alone gave (+1/0) at 1.01 eV; (0/−1) at 5.29 eV. A still larger cell might move (+1/0), (0/−1) and the formation energy by up to as much again, either way.", "At a charge of 0, it has 7 C at 1.87 to 2.25 Å, where C had 4 C at 1.54 Å, and lies 0.4 Å off the site. At a charge of −1, with one unpaired electron and 64% of the atoms' spin on one Hf, it has 4 C at 1.91 Å, where C had 4 C at 1.54 Å. At a charge of +1, with one unpaired electron and 69% of the atoms' spin on one Hf and two C, it has 6 C at 1.88 to 2.26 Å, where C had 4 C at 1.54 Å, and lies 0.4 Å off the site.", "At a charge of +1 the defect can capture an electron from the conduction-band bottom, which frees 4.57 eV. The atoms then move, by 1.5 amu^½ Å in mass-weighted distance, and give 0.29 eV to phonons, so the emission peaks at 4.28 eV. That relaxation includes its change of −0.01 eV from the first supercell to the larger one in r²SCAN, since that cell changed the two charges' energies unequally. By the forces that set off that motion, the phonons' mean energy is 93 meV, and so the Huang–Rhys factor is 3.1. That makes the band 0.39 eV wide at half its height in the cold, and 0.40 eV at 300 K. The two states' parabolas cross 15.8 eV up, which is the classical barrier to capture without light. Any error in HSE06's gap passes into these energies. Stiff modes rule the phonons' mean energy, so the Huang–Rhys factor is a lower bound. This isn't the light of a transition within Hf's own d or f shells, which wasn't calculated. In our tests of an earlier version of this method in GaN, emission peaks were 0.15 to 0.9 eV too low, or 4 to 26% of its gap.", "Where Hf has a partly filled d or f shell, its levels are less sure, since r²SCAN misplaces such a shell.", "The supercell's shape and volume were held, and the strain around this Hf reaches its images, so the formation energies may be too high or too low.", "At a charge of −2, where it isn't stable, the last carriers may be the band's own, which only so small a cell holds near the defect. The size correction reaches 1.5 eV in the first supercell, so the energy at a charge of +2 is less sure. The level (0/−1) lies inside r²SCAN's own conduction band, and would leave the gap if it moved with that edge to HSE06's. HSE06 often makes so wide a gap too narrow, by a few tenths of an eV or, in the widest, by over 2 eV, so levels may lie further from one edge or both than is given, and one just inside the true gap may be missed. The edges' error also passes into the formation energies of charged states, and of those with a shallow or localised carrier.", "The chemical potentials rest on energies at 0 K in r²SCAN, by our DFT code, of the elements, the host and any competing phases, each relaxed within its symmetry and searched for lower magnetic states in small cells. Those phases were picked from lists of known and predicted crystals by earlier calculations and learned potentials' estimates, so one may have been missed. Unmeasured cells that seem to be only the host with a little of the guest weren't counted.", "Carbon's chemical potential is diamond's own, counted from graphite."], "on HSE06": ["Our DFT code then relaxed the perfect cell and five of the defect's structures in HSE06, on the same lattice. The perfect cell's atoms hardly moved. The valence-band top is the perfect cell's highest level, moved by HSE06's step from its k-point to the true top, and the gap of 5.3 eV is HSE06's by our DFT code.", "At each structure's end our DFT code searched for a lower electronic state, with the net spin free. The atoms were held in that search, so it can miss a state that is lower only once they have moved. For the states that count it found none more than 0.03 eV lower.", "With r²SCAN, VASP also relaxed the states that are stable or nearly so in a larger supercell, of 280 atoms whose images lie 12.8 Å apart, and corrected them likewise. That changed their energies by +0.28 eV at +2, −0.02 eV at +1, −0.31 eV at 0 and −0.66 eV at −1. HSE06 wasn't run in that cell, and its energies at those charges are given the same changes. A still larger cell might move a level by up to as much again, either way. Any other charge takes the change of the nearest one that was repeated.", "As the Fermi level rises through the gap, the defect's charge goes from +1 to 0, then −1. (+1/0) lies 0.50 eV above the valence-band top and 4.80 eV below the conduction-band bottom. (0/−1) lies 4.93 eV above the valence-band top and 0.37 eV below the conduction-band bottom.", "Counting from the valence-band top, the study from r²SCAN's energies, in the same gap, has (+1/0) at 0.73 eV; (0/−1) at 4.93 eV.", "At a charge of 0, it has 7 C at 1.87 to 2.25 Å, where C had 4 C at 1.54 Å, and lies 0.4 Å off the site. At a charge of +1, with one unpaired electron and 57% of the atoms' spin on two C and one Hf, it has 6 C at 1.88 to 2.25 Å, where C had 4 C at 1.54 Å, and lies 0.4 Å off the site. At a charge of −1, with one unpaired electron and 46% of the atoms' spin on one Hf, it has 4 C at 1.91 Å, where C had 4 C at 1.54 Å.", "The defect's own relaxation in HSE06 gained 0.02 eV at +2, 0.00 eV at +1, 0.00 eV at 0, 0.01 eV at −1 and 0.03 eV at −2.", "At a charge of +1 the defect can capture an electron from the conduction-band bottom, which frees 4.80 eV. The atoms then move, by 1.6 amu^½ Å in mass-weighted distance, and give 0.36 eV to phonons, so the emission peaks at 4.44 eV. By the forces that set off that motion, the phonons' mean energy is 94 meV, and so the Huang–Rhys factor is 3.8. That makes the band 0.43 eV wide at half its height in the cold, and 0.44 eV at 300 K. The two states' parabolas cross 13.7 eV up, which is the classical barrier to capture without light. Any error in HSE06's gap passes into these energies. Stiff modes rule the phonons' mean energy, so the Huang–Rhys factor is a lower bound. This isn't the light of a transition within Hf's own d or f shells, which wasn't calculated. This hybrid's light, as it's calculated here, wasn't checked against measurement.", "Where Hf has a partly filled d or f shell, its levels are less sure, since its starting structures and spins come from semilocal functionals, and a hybrid too can misplace such a shell.", "HSE06 often makes so wide a gap too narrow, by a few tenths of an eV or, in the widest, by over 2 eV, so levels may lie further from one edge or both than is given, and one just inside the true gap may be missed."], "on DD-RSH-CAM": ["Our DFT code then relaxed the perfect cell and five of the defect's structures in DD-RSH-CAM, on the same lattice. The perfect cell's atoms hardly moved. The valence-band top is the perfect cell's highest level, moved by DD-RSH-CAM's step from its k-point to the true top, and the gap of 5.6 eV is DD-RSH-CAM's by our DFT code. DD-RSH-CAM's share of exact exchange falls from 100% at short range to 17% at long range, which is the inverse of the crystal's electronic permittivity, and is half way between at 0.3 Å.", "At each structure's end our DFT code searched for a lower electronic state, with the net spin free. The atoms were held in that search, so it can miss a state that is lower only once they have moved. For the states that count it found none more than 0.03 eV lower.", "With r²SCAN, VASP also relaxed the states that are stable or nearly so in a larger supercell, of 280 atoms whose images lie 12.8 Å apart, and corrected them likewise. That changed their energies by +0.28 eV at +2, −0.02 eV at +1, −0.31 eV at 0 and −0.66 eV at −1. DD-RSH-CAM wasn't run in that cell, and its energies at those charges are given the same changes. A still larger cell might move a level by up to as much again, either way. Any other charge takes the change of the nearest one that was repeated.", "As the Fermi level rises through the gap, the defect's charge goes from +1 to 0, then −1. (+1/0) lies 0.70 eV above the valence-band top and 4.86 eV below the conduction-band bottom. (0/−1) lies 5.08 eV above the valence-band top and 0.48 eV below the conduction-band bottom.", "Counting from the valence-band top, the study from r²SCAN's energies, in HSE06's gap of 5.3 eV, has (+1/0) at 0.73 eV; (0/−1) at 4.93 eV. That puts (+1/0) 4.57 eV and (0/−1) 0.37 eV below HSE06's conduction-band bottom.", "At a charge of 0, it has 7 C at 1.87 to 2.24 Å, where C had 4 C at 1.54 Å, and lies 0.5 Å off the site. At a charge of +1, with one unpaired electron and 58% of the atoms' spin on two C and one Hf, it has 6 C at 1.89 to 2.25 Å, where C had 4 C at 1.54 Å, and lies 0.4 Å off the site. At a charge of −1, with one unpaired electron and 44% of the atoms' spin on one Hf, it has 4 C at 1.91 Å, where C had 4 C at 1.54 Å.", "The defect's own relaxation in DD-RSH-CAM gained 0.02 eV at +2, 0.01 eV at +1, 0.00 eV at 0, 0.01 eV at −1 and 0.03 eV at −2.", "At a charge of +1 the defect can capture an electron from the conduction-band bottom, which frees 4.86 eV. The atoms then move, by 1.6 amu^½ Å in mass-weighted distance, and give 0.38 eV to phonons, so the emission peaks at 4.48 eV. By the forces that set off that motion, the phonons' mean energy is 96 meV, and so the Huang–Rhys factor is 4.0. That makes the band 0.45 eV wide at half its height in the cold, and 0.46 eV at 300 K. The two states' parabolas cross 13.1 eV up, which is the classical barrier to capture without light. Any error in DD-RSH-CAM's gap passes into these energies. Stiff modes rule the phonons' mean energy, so the Huang–Rhys factor is a lower bound. This isn't the light of a transition within Hf's own d or f shells, which wasn't calculated. This hybrid's light, as it's calculated here, wasn't checked against measurement.", "Where Hf has a partly filled d or f shell, its levels are less sure, since its starting structures and spins come from semilocal functionals, and a hybrid too can misplace such a shell."]}, "run_times": ["HSE06 single point, with a search for lower states, in our DFT code (128 atoms): 159 s on 8 vCPUs (AMD EPYC).", "HSE06 relaxation, with a search for lower states, in our DFT code, 2 runs (128 atoms): 114 to 268 s each on 8 vCPUs (AMD EPYC, Intel Xeon).", "HSE06 band edges of the host in our DFT code (2 atoms): 4 s on 16 vCPUs (AMD EPYC).", "HSE06 relaxation, with a search for lower states, in our DFT code, 5 runs (128 atoms): 11 to 24 s each on one H200.", "DD-RSH-CAM single point, with a search for lower states, in our DFT code (128 atoms): 202 s on 8 vCPUs (AMD EPYC).", "DD-RSH-CAM relaxation, with a search for lower states, in our DFT code, 2 runs (128 atoms): 118 to 474 s each on 8 vCPUs (AMD EPYC, Intel Xeon).", "DD-RSH-CAM band edges of the host in our DFT code (2 atoms): 6 s on 16 vCPUs (AMD EPYC).", "DD-RSH-CAM relaxation, with a search for lower states, in our DFT code, 5 runs (128 atoms): 20 to 38 s each on one H200.", "HSE06 single point, with a search for lower states, in our DFT code (128 atoms): 9 s on one H200.", "DD-RSH-CAM single point, with a search for lower states, in our DFT code (128 atoms): 10 s on one H200.", "HSE06 single point of a reference in our DFT code, 2 runs (2 to 4 atoms): 16 to 30 s each on 8 vCPUs (AMD EPYC).", "r²SCAN single point, with a search for lower states, in our DFT code, 4 runs (128 atoms): 28 to 111 s each on 8 vCPUs (AMD EPYC, Intel Xeon).", "r²SCAN single point of a reference in our DFT code, 2 runs (2 to 4 atoms): 4 to 5 s each on 8 vCPUs (AMD EPYC).", "G₀W₀ of the host in our DFT code (2 atoms): 8 s on 16 vCPUs (AMD EPYC).", "G₀W₀ of a doped supercell in our DFT code (128 atoms): 38 s on 16 vCPUs (AMD EPYC)."]}